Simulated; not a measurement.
{"formula": "Mg5NbIr6", "space_group": "Immm", "property": "optical response and colour of a metal", "method": {"name": "r²SCAN", "program": "dft", "known_error": "In our tests on 21 metals, its reflectance near 633 nm missed the measured one by 4 percentage points in the median, but by 19 to 28 in copper, TiN and AuAl₂, and in an earlier test by 38 in VN."}, "notes": ["The spectrum is that of independent particles, without local fields or spin–orbit coupling. The free electrons' damping isn't calculated, but taken as 0.1 eV. The transitions between bands are smeared by 0.1 eV, and their lifetimes, which would smooth peaks and dips, are left out.", "A reflectance is a flat surface's at normal incidence, and the colour is that of its mirror reflection in daylight. They and ε are means over polarisations. The film is free-standing and has that mean ε, and the sunlight is AM1.5G. The sphere is far smaller than the wavelength, and a value for a range is a mean over photon energy.", "The lowest plasmon is taken as the first energy at which ε₁ rises through zero with an ε₂ under 2, or under 5 if that zero is sharp. The strongest peak of energy loss can lie far higher. Over 8 eV ε₁ often grazes zero, so the plasmon can be many eV wide, and another zero could have counted. Its energy hasn't been tested against measurement."], "structure": {"cell": {"a": 4.385, "b": 6.235, "c": 13.116}, "sites": [["Mg", "2a", 0, 0, 0], ["Mg", "4i", 0, 0, 0.3305], ["Mg", "4j", 0.5, 0, 0.1672], ["Nb", "2d", 0.5, 0, 0.5], ["Ir", "4h", 0, 0.2472, 0.5], ["Ir", "8l", 0, 0.2521, 0.1644]], "relaxed_in": "r²SCAN", "starting_structure": "a calculated one from the Alexandria database"}, "values": {"unscreened_plasma_energy_of_free_electrons_eV": 5.34, "least_unscreened_plasma_energy_over_polarisations_eV": 4.66, "polarisation_of_plasmon_and_onset": "along a", "lowest_plasmon_eV": 18.49, "interband_onset_eV": null, "reflectance_percent": {"450 nm": 52, "550 nm": 54, "633 nm": 55, "650 nm": 54}, "permittivity_at_633_nm": {"ε1": 1.1, "ε2": 21}, "interband_ε2": {"0.5 eV": 68, "0.75 eV": 47, "1 eV": 22, "1.25 eV": 16, "1.5 eV": 18, "2 eV": 21, "3 eV": 16, "5 eV": 8.6}, "colour_CIELAB": {"L*": 78, "a*": 0, "b*": 2, "C*": 2}, "sunlight_absorbed_by_an_opaque_piece_percent": 39, "daylight_through_a_10_nm_film_percent": 22, "width_of_hyperbolic_range_eV": 0.0, "absorption_of_a_small_sphere_in_water_um2_per_um3": {"400 to 700 nm": 14, "700 to 1350 nm": 6.3}, "mean_interband_ε2_from_800_to_2500_nm": 32}, "ground_state": {"method": "r²SCAN", "program": "dft", "energy_above_hull_meV_per_atom": 20, "magnetic_order": "none"}, "notes_on_the_results": {"notes": ["The free electrons' plasma energy is 5.34 eV (5.7 along a, 5.6 along b and 4.7 along c). The plasmon is given for light polarised along a, where the crystal conducts best. That polarisation's ε₁ first rises through zero at 9.17 eV, but with an ε₂ of 2.9 that is too damped to count as a plasmon. With such a loss a zero counts only if its width is under a fifth of its energy, and this one's width is 5.48 eV. The lowest zero that is sharp, or has little loss, is the plasmon at 18.49 eV.", "Up to 8 eV, the mean ε₂ of the transitions between bands has a local peak of 21 at 2.0 eV. For light polarised along a, the ε₂ of the transitions between bands is already over 1 at 0.3 eV, the lowest energy that is looked at, so no onset is given. A clear window, in which it stays under 1 just above the plasmon, is looked for only where the plasmon lies under 5 eV.", "At 633 nm, by axis, ε is −1.9 + 19i along a, 8.1 + 25i along b and −2.9 + 20i along c. Depending on the polarisation, it reflects 55% along a, 53% along b and 57% along c, a contrast of 4 points.", "The absorption of a small sphere of it in water has no strong, clear peak between 0.5 and 5 eV, but rises to 57 μm² per μm³ by 5 eV. The sphere's plasmon needs ε₁ near −3.5 and a small ε₂.", "From 1.39 eV to 2.26 eV, ε₁ is negative for one polarisation and positive for another, and that is the widest of several such stretches. But to count as hyperbolic it has to be larger in size than ε₂ in both, and no such range is 0.05 eV wide. Within that stretch it comes nearest at 1.48 eV, where ε is −3.3 + 18i along a, 3.2 + 16i along b and −3.4 + 20i along c."]}, "run_times": {"this_property": ["r²SCAN single point with independent-particle optics (12 atoms, 320 k-points, 160-point k-mesh for the optics, 174 bands, k·p interpolation between the k-points): 6.1 min on 4 vCPUs (Intel Xeon)."]}}